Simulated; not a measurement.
{"formula": "Ca2MgRuO6", "space_group": "P2_1/c", "property": "surface energy and work function", "of": {"face": "(0 1 0)", "termination": "O, with O at 0.49 Å beneath it as cut"}, "method": {"name": "r²SCAN on a slab", "program": "dft", "known_error": "In our r²SCAN tests on four faces of Fe and Ni, work functions were 0.25 to 1.0 eV too low, and Fe's mean surface energy matched measurement; other magnets' are untested."}, "notes": ["The slab was started in the crystal's magnetic order, and no other was tried at the face.", "The surface stress is rough: in our test on one face of a metal, it went from 0.8 to 1.9 N/m with the mesh and the thickness.", "The moments are sizes, for each element's outermost atoms, however deep those lie. Each is within a sphere whose radius is about 0.4 of its atom's shortest bond, so a change in that bond at the face changes the value by that alone.", "The cut isn't flat, but goes round some atoms.", "The cut breaks 19.5 Ca–O (2.36 to 2.68 Å) and 9.8 Mg–O (2.06 to 2.07 Å) bonds per nm², for the two new faces together.", "The slab is bare and stoichiometric. A learned potential (PET-OMat) chose its cut and starting positions, from which r²SCAN relaxed it. A reconstruction may have been missed, and no other thickness was tried.", "The remaining notes are on the crystal's structure and ground state.", "Without a U, r²SCAN can turn an insulating oxide or halide with moments into a metal.", "r²SCAN can give a metal moments that are too large, or that the real one lacks, and can choose the wrong order."], "caution": "The crystal's structure or ground state is in some doubt; see the notes after the results.", "structure": {"cell": {"a": 5.368, "b": 5.527, "c": 9.341, "beta": 125.1}, "sites": [["Ca", "4e", 0.2609, 0.0545, 0.7483], ["Mg", "2a", 0, 0, 0], ["Ru", "2d", 0.5, 0, 0.5], ["O", "4e", 0.1716, 0.0244, 0.2586], ["O", "4e", 0.2563, 0.6962, 0.0446], ["O", "4e", 0.3559, 0.2148, 0.0472]], "relaxed_in": "r²SCAN", "starting_structure": "a calculated one from the Alexandria database", "slab": {"atoms": 40, "thickness_A": 11.1, "surface_cell": {"a": 5.37, "b": 7.64, "gamma": 90.0}}}, "values": {"surface_energy_J_per_m2": 1.07, "work_function_eV": 5.54, "tensile_surface_stress_averaged_over_directions_N_per_m": -0.8, "outer_atoms_move_out_from_slab_middle_A": {"O": -0.19}, "moment_within_spheres_of_topmost_atoms_μB": {"Ru": 0.57}, "their_moment_within_spheres_in_the_crystal_μB": {"Ru": 1.09}}, "ground_state": {"method": "r²SCAN", "program": "dft", "energy_above_hull_meV_per_atom": 0, "magnetic_order": "ferromagnetic"}, "notes_on_the_results": {"notes": ["The slab has a gap of 0.11 eV, at whose middle the Fermi level is taken.", "The remaining notes are on the crystal's structure and ground state.", "The ground state leaves out spin–orbit coupling, which is strong on Ru, and can change or remove the moments, and with them the order and any gap."]}, "run_times": {"this_property": ["The learned potential PET-OMat, first guess at the structure, which DFT may not use (20 atoms): 7 s on 4 vCPUs (AMD EPYC).", "The learned potential PET-OMat, screening and relaxations of candidate slabs, 3 runs (at most 96 atoms): from 1.9 min (1 face) to 6.4 min (14 faces) on 16 vCPUs, summing to 11 min.", "r²SCAN relaxation in a fixed cell, 3 runs (40 atoms, spin-polarised, cell with vacuum): from 1.8 min (35 k-points, 5 steps) to 2.7 min (49 k-points, 5 steps) on 16 vCPUs (AMD EPYC), summing to 6.5 min.", "r²SCAN single point, 6 runs (spin-polarised): from 58 s (20 atoms, 1,056 k-points) to 3.7 min (40 atoms, 110 k-points, cell with vacuum) on 16 vCPUs (AMD EPYC), summing to 13 min.", "r²SCAN single point with band energies (40 atoms, 88 k-points, bands at 29 k-points, spin-polarised, cell with vacuum): 4.1 min on 16 vCPUs (AMD EPYC).", "Together these used 9.3 vCPU-hours.", "These runs were for 3 cuts of its faces together."]}}